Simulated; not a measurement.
{"formula": "Hf8Rh3Ag", "space_group": "P4/mmm", "property": "optical response and colour of a metal", "method": {"name": "r²SCAN", "program": "dft", "known_error": "In our tests on 21 metals, its reflectance near 633 nm missed the measured one by 4 percentage points in the median, but by 19 to 28 in copper, TiN and AuAl₂, and in an earlier test by 38 in VN."}, "notes": ["The spectrum is that of independent particles, without local fields or spin–orbit coupling. The free electrons' damping isn't calculated, but taken as 0.1 eV. The transitions between bands are smeared by 0.1 eV, and their lifetimes, which would smooth peaks and dips, are left out.", "A reflectance is a flat surface's at normal incidence, and the colour is that of its mirror reflection in daylight. They and ε are means over polarisations. The film is free-standing and has that mean ε, and the sunlight is AM1.5G. The sphere is far smaller than the wavelength, and a value for a range is a mean over photon energy. The dip is the lowest clear local minimum from 390 to 750 nm, and its place is only rough.", "The lowest plasmon is taken as the first energy at which ε₁ rises through zero with an ε₂ under 2, or under 5 if that zero is sharp. The strongest peak of energy loss can lie far higher. Over 8 eV ε₁ often grazes zero, so the plasmon can be many eV wide, and another zero could have counted. Its energy hasn't been tested against measurement."], "values": {"unscreened_plasma_energy_of_free_electrons_eV": 3.62, "least_unscreened_plasma_energy_over_polarisations_eV": 2.14, "polarisation_of_plasmon_and_onset": "across c", "lowest_plasmon_eV": 13.52, "interband_onset_eV": null, "reflectance_percent": {"450 nm": 51, "550 nm": 55, "633 nm": 50, "650 nm": 50}, "permittivity_at_633_nm": {"ε1": 5.1, "ε2": 20}, "dip_in_reflectance": {"wavelength_nm": 670, "reflectance_percent": 50}, "interband_ε2": {"0.5 eV": 63, "0.75 eV": 44, "1 eV": 30, "1.25 eV": 23, "1.5 eV": 25, "2 eV": 20, "3 eV": 16, "5 eV": 9.0}, "colour_CIELAB": {"L*": 78, "a*": -4, "b*": 2, "C*": 4}, "sunlight_absorbed_by_an_opaque_piece_percent": 43, "daylight_through_a_10_nm_film_percent": 20, "width_of_hyperbolic_range_eV": 0.0, "absorption_of_a_small_sphere_in_water_um2_per_um3": {"400 to 700 nm": 13, "700 to 1350 nm": 5.7}, "mean_interband_ε2_from_800_to_2500_nm": 34}, "structure": {"cell": {"a": 3.239, "c": 21.809}, "sites": [["Hf", "2g", 0, 0, 0.1672], ["Hf", "2g", 0, 0, 0.3184], ["Hf", "2h", 0.5, 0.5, 0.0754], ["Hf", "2h", 0.5, 0.5, 0.4112], ["Rh", "1a", 0, 0, 0], ["Rh", "2h", 0.5, 0.5, 0.2426], ["Ag", "1b", 0, 0, 0.5]], "relaxed_in": "r²SCAN", "starting_structure": "a guess, made by putting other elements into another crystal's structure, and relaxing or resizing it with learned potentials"}, "ground_state": {"method": "r²SCAN", "program": "dft", "energy_above_hull_meV_per_atom": 0, "magnetic_order": "none"}, "notes_on_the_results": {"notes": ["The free electrons' plasma energy is 3.62 eV (4.2 across c and 2.1 along c). The plasmon is given for light polarised across c, where the crystal conducts best. That polarisation's ε₁ first rises through zero at 1.25 eV, but with an ε₂ of 22 that is too damped to count as a plasmon. The lowest zero that is sharp, or has little loss, is the plasmon at 13.52 eV.", "For light polarised across c, the ε₂ of the transitions between bands is already over 1 at 0.3 eV, the lowest energy that is looked at, so no onset is given. A clear window, in which it stays under 1 just above the plasmon, is looked for only where the plasmon lies under 5 eV.", "At 633 nm, depending on the polarisation, it reflects 49% across c and 53% along c, a contrast of 4 points.", "The absorption of a small sphere of it in water has no strong, clear peak between 0.5 and 5 eV, but rises to 59 μm² per μm³ by 5 eV. The sphere's plasmon needs ε₁ near −3.5 and a small ε₂.", "From 4.25 eV to 4.80 eV, ε₁ is negative for one polarisation and positive for another, and that is the widest of several such stretches. But to count as hyperbolic it has to be larger in size than ε₂ in both, and no such range is 0.05 eV wide. Within that stretch it comes nearest at 4.48 eV, where ε is −1.5 + 12i across c and 1.5 + 12i along c."]}, "run_times": {"this_property": ["r²SCAN single point with independent-particle optics (12 atoms, 256 k-points, 64-point k-mesh for the optics, 266 bands, k·p interpolation between the k-points): 5.0 min on 4 vCPUs (Intel Xeon)."]}}